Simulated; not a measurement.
{"formula": "BaPtAuBiSb", "space_group": "P2_1/m", "property": "Mössbauer parameters", "of": {"nucleus": "197Au"}, "method": {"name": "r²SCAN+rVV10", "program": "dft", "known_error": "Those of linear gold(I) were 11 to 38% too small, and those of square-planar gold(III) up to 1.9 mm/s off, most of all where the measured one is near zero."}, "notes": ["Spin–orbit coupling is left out, which can move the gradients at and beside Pt, Au, Bi and Sb. In our tests it moved some heavy elements' by next to nothing, and Bi's in Bi₂Se₃ by over half."], "values": {"sites": {"Au": {"isomer_shift_mm_per_s": null, "quadrupole_splitting_mm_per_s": -0.71, "Vzz_1e21_V_per_m2": -6.71, "asymmetry": 0.01, "Vzz_axis": "along c"}}}, "structure": {"cell": {"a": 4.904, "b": 4.895, "c": 10.82, "beta": 90.17}, "sites": [["Ba", "2e", 0.2486, 0.25, 0.2392], ["Pt", "2e", 0.2503, 0.25, 0.6263], ["Au", "2e", 0.7579, 0.25, -0.0002], ["Bi", "2e", 0.7498, 0.25, 0.5003], ["Sb", "2e", 0.2567, 0.25, 0.8673]], "relaxed_in": "r²SCAN+rVV10", "starting_structure": "a calculated one from the Open Quantum Materials Database"}, "ground_state": {"method": "r²SCAN+rVV10", "program": "dft", "energy_above_hull_meV_per_atom": 8, "magnetic_order": "none"}, "notes_on_the_results": {"notes": ["The parameters are for atoms at rest. Velocities are for the γ ray of 77.3 keV. The splitting has the sign of eQVzz, for the ground level's tabulated quadrupole moment Q of +547 mb (Stone, IAEA, INDC(NDS)-0833, 2021).", "At Au the isomer shift comes out as +2.26 mm/s.", "By Löwdin's projections in the DFT code, Au's d orbitals hold 9.69 electrons, and dxy + dx²−y² − (dxz + dyz)/2 − dz² is +0.01, with z along the axis of Vzz. These counts move charge from anions to cations, so they compare only between sites with like neighbours, and to about 0.03 electron. A positive imbalance makes Vzz more positive, but uneven p orbitals, which aren't counted, often outweigh it.", "The isomer shift is against a source in Pt, from the density at the nucleus by a straight line that is fitted to the measured shifts of 12 sites. It misses those by nearly a fifth of their range, so the shift isn't given as a value.", "The remaining notes are on the crystal's structure and ground state.", "The crystal's structure is within 0.1 Å of space group P4/nmm."]}, "run_times": {"this_property": ["r²SCAN+rVV10 single point with electric field gradients (10 atoms, 1,560 k-points): 1.9 min on 16 vCPUs (Intel Xeon).", "r²SCAN+rVV10 single point with electric field gradients on a coarser k-mesh as a check (10 atoms, 726 k-points): 1.9 min on 4 vCPUs (Intel Xeon).", "r²SCAN+rVV10 single point (10 atoms, 360 k-points): 26 s on 16 vCPUs (AMD EPYC).", "Together these used 44 vCPU-minutes."]}}